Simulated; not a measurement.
{"material": "V on CdTe(001)", "family": "semiconductors under one contact", "design": {"semiconductor": "CdTe", "face": "(001)", "contact": "V"}, "name": "V on CdTe(001)", "semiconductor": "CdTe", "semiconductor_face": "(001)", "contact": "V", "contact_structure": "bcc", "contact_space_group": "Im-3m", "spin": "none, so any magnetic order is left out", "terminating_element": null, "segregated_element": null, "method": "Periodic cells of alternating semiconductor and contact, each with two interfaces and its own orientation of the contact, which takes the strain. The learned potential PET-MAD chose each cell's endings and arrangement. Our DFT code then relaxed all but the semiconductor's middle in r²SCAN (PAW, 480 eV). A barrier joins r²SCAN's Fermi level to the bulk's HSE06 band edges through the electrostatic potential in that middle, with spin–orbit coupling in the valence edge. It and the interface energy are means of the cell's two interfaces. The interface energy is against the bulk semiconductor and the strained contact, whose strain energy is the learned potential's, at the chemical potentials given, which are in the middle of any range that is left free, and against the pure element for any added atoms. That with no reservoir has each cell at the potentials that favour it least, of those that the two crystals allow. A relaxation has settled once its forces are under 0.12 eV/Å and the next step promises under 0.03 eV, or once they are under 0.35 eV/Å and two steps have gained under 0.03 eV.", "check_against_measurements": {"summary": "The calculated electron barriers were compared with 84 published values, for cleanly laid metals and a few silicides on 16 semiconductors, and their difference between two semiconductors under one contact was 0.42 eV off (root mean square), or 0.38 eV without two partly finished cases. Diamond, SiC, GaN and ZnO were then set aside, as their barriers had been 0.6 to 1.2 eV off in separate checks of changing the contact, and on the other eleven it was 0.30 eV off, against 0.58 eV for predicting none, with barriers that were 0.16 eV too low on average, and nearly 0.4 eV on ZnS, ZnTe and CdTe. The difference between two contacts on one III–V crystal was worse than predicting none, and so was that between two nitrides or other such compounds on Si or Ge. On Ge, counting a later comparison, six of the seven contacts that were calculated under 0.35 eV measure 0.49 to 0.60. The ordered alloys, InAs, GaSb, AlSb, AlP, BP, BAs, BeTe, CdSe, the polar faces of CdS, compound contacts on any of these but Si and Ge, hole barriers, interface energies and the effect of changing the face are unchecked.", "properties": {"electron barrier": {"bar": "missed, with an error in a change of 0.42 eV, against a bar of 0.40 and 1.50 for predicting no change, once two partly finished cases are counted", "least_change_taken_as_resolved": "0.45 eV"}}, "failed": {"a barrier's change between two contacts on one III–V crystal": "an error in a change of 0.22 eV, against a bar of 0.40 and 0.17 for predicting no change", "a barrier's change between two nitrides or other such compounds on Si or Ge": "an error in a change of 0.36 eV, against a bar of 0.40 and 0.26 for predicting no change"}}, "notes": ["every interface is clean and at 0 K; the search lets the outer 3 to 4 Å of each crystal mix, which for a reactive metal can take up most or all of the contact, as that may be only 11 Å thick", "the search is short and can miss the lowest arrangement, and the barriers have no image lowering or band bending", "the k-mesh is shifted to leave out the zone's centre, so states at a band's very edge aren't sampled; a negative barrier means that the Fermi level lies in the band, and its size is rough", "VASP supplied the band edges' small steps from the k-mesh to the true extrema, and the spin–orbit shift"], "caution": "Some of these results are doubtful; see the notes after them.", "electron_barrier_eV": 0.31, "hole_barrier_eV": 0.93, "hse06_band_gap_eV": 1.24, "interface_energy_J_per_m2": 0.73, "interface_energy_with_no_reservoir_J_per_m2": 1.16, "values_are": "means over the cells", "cells_without_a_result": 0, "barrier_standard_error_eV": 0.1, "barrier_standard_error_is": "from these cells' scatter", "chemical_potentials_against_the_elements_eV": {"Cd": -0.57, "Te": -0.57, "V": 0.0}, "cells": [{"contact_face": "(310)", "contact_strains_percent": [3.7, -1.6], "area_angstrom2": 43.0, "formula": "Cd13Te17V40", "electron_barrier_eV": 0.59, "hole_barrier_eV": 0.66, "interface_energy_J_per_m2": 0.61, "rough_electron_barriers_at_the_semiconductors_upper_and_lower_faces_from_the_field_in_its_middle_eV": [0.71, 0.47], "k_mesh": [4, 4, 1], "largest_force_eV_per_angstrom": 0.088, "relaxation_settled": true, "thickest_mixed_layer_angstrom": 0.0, "contact_atoms": 40, "contact_atoms_over_3.6_angstrom_from_the_semiconductors": 22, "structure_from_the_learned_potential": {"lattice_angstrom": [[4.639, 4.639, 0.0], [-4.639, 4.639, 0.0], [-0.409, 4.148, 36.986]], "species": ["V", "V", "V", "V", "V", "V", "V", "V", "V", "V", "V", "V", "Te", "Te", "Te", "Cd", "Te", "Te", "Cd", "Cd", "Te", "Te", "Cd", "Cd", "Te", "Te", "Cd", "Cd", "Te", "Te", "Cd", "Cd", "Te", "Te", "Cd", "Cd", "Te", "Te", "Cd", "Cd", "Te", "Te", "V", "V", "V", "V", "V", "V", "V", "V", "V", "V", "V", "V", "V", "V", "V", "V", "V", "V", "V", "V", "V", "V", "V", "V", "V", "V", "V", "V"], "cartesian_positions_angstrom": [[-1.15, 2.836, -15.735], [0.395, 7.474, -15.734], [1.941, 2.836, -15.731], [0.392, 1.025, -14.74], [1.939, 5.664, -14.734], [-1.15, 5.664, -14.732], [0.396, 3.795, -13.886], [-2.7, 3.796, -13.886], [3.489, 3.798, -13.882], [1.946, 2.087, -12.985], [-1.155, 2.09, -12.982], [0.396, 6.724, -12.978], [-1.15, 4.706, -11.856], [-4.242, 4.716, -11.856], [1.939, 4.706, -11.845], [-4.612, 4.647, -8.526], [0.014, 6.649, -8.255], [0.007, 2.64, -8.227], [-2.315, 2.319, -6.558], [2.34, 2.319, -6.562], [-2.32, 4.639, -4.92], [2.32, 4.639, -4.92], [4.639, 4.639, -3.28], [0.0, 4.639, -3.28], [0.0, 2.32, -1.64], [0.0, 6.959, -1.64], [2.32, 6.959, 0.0], [2.32, 2.32, 0.0], [-2.32, 4.639, 1.64], [2.32, 4.639, 1.64], [4.639, 4.639, 3.28], [0.0, 4.639, 3.28], [0.0, 2.32, 4.92], [0.0, 6.959, 4.92], [2.314, 6.956, 6.555], [2.33, 2.316, 6.556], [-2.38, 4.638, 8.199], [2.353, 4.638, 8.2], [-0.011, 4.324, 9.845], [-0.011, 0.332, 10.004], [1.739, 6.938, 11.696], [-1.768, 6.935, 11.696], [-0.005, 2.429, 12.002], [-0.015, 4.987, 12.733], [-3.243, 4.928, 12.742], [3.211, 4.928, 12.741], [-0.015, 7.801, 13.679], [1.469, 3.246, 13.776], [-1.496, 3.246, 13.775], [-1.58, 5.996, 14.598], [1.552, 5.996, 14.597], [-0.015, 1.324, 14.609], [3.057, 4.16, 15.565], [-3.087, 4.161, 15.567], [-0.015, 4.206, 15.607], [-0.014, 6.949, 16.504], [-1.566, 2.286, 16.532], [1.538, 2.286, 16.532], [1.528, 5.096, 17.487], [-0.014, 0.451, 17.483], [-1.556, 5.096, 17.487], [3.081, 3.26, 18.423], [-3.109, 3.26, 18.423], [-0.014, 3.253, 18.432], [-0.015, 6.064, 19.354], [3.076, 6.061, 19.357], [-3.105, 6.061, 19.357], [1.53, 4.226, 20.328], [-0.015, 8.866, 20.325], [-1.562, 4.226, 20.328]]}, "structure_relaxed_in_r2scan": {"lattice_angstrom": [[4.639, 4.639, 0.0], [-4.639, 4.639, 0.0], [-0.414, 4.366, 36.89]], "species": ["V", "V", "V", "V", "V", "V", "V", "V", "V", "V", "V", "V", "Te", "Te", "Te", "Cd", "Te", "Te", "Cd", "Cd", "Te", "Te", "Cd", "Cd", "Te", "Te", "Cd", "Cd", "Te", "Te", "Cd", "Cd", "Te", "Te", "Cd", "Cd", "Te", "Te", "Cd", "Cd", "Te", "Te", "V", "V", "V", "V", "V", "V", "V", "V", "V", "V", "V", "V", "V", "V", "V", "V", "V", "V", "V", "V", "V", "V", "V", "V", "V", "V", "V", "V"], "cartesian_positions_angstrom": [[-1.142, 2.806, -15.747], [0.396, 7.434, -15.744], [1.938, 2.809, -15.743], [0.396, 1.054, -14.744], [1.946, 5.688, -14.746], [-1.151, 5.688, -14.746], [0.4, 3.824, -13.908], [-2.697, 3.82, -13.91], [3.488, 3.822, -13.902], [1.95, 2.102, -13.021], [-1.157, 2.104, -13.021], [0.4, 6.736, -13.019], [-1.148, 4.758, -11.855], [-4.239, 4.78, -11.871], [1.942, 4.755, -11.837], [-4.632, 4.633, -8.554], [0.002, 6.645, -8.238], [0.001, 2.626, -8.252], [-2.312, 2.319, -6.565], [2.317, 2.319, -6.565], [-2.32, 4.639, -4.92], [2.32, 4.639, -4.92], [4.639, 4.639, -3.28], [0.0, 4.639, -3.28], [0.0, 2.32, -1.64], [0.0, 6.959, -1.64], [2.32, 6.959, 0.0], [2.32, 2.32, 0.0], [-2.32, 4.639, 1.64], [2.32, 4.639, 1.64], [4.639, 4.639, 3.28], [0.0, 4.639, 3.28], [0.0, 2.32, 4.92], [0.0, 6.959, 4.92], [2.308, 6.948, 6.568], [2.331, 2.309, 6.568], [-2.372, 4.627, 8.224], [2.357, 4.627, 8.224], [-0.01, 4.263, 9.896], [-0.01, 0.245, 10.052], [1.752, 6.859, 11.675], [-1.777, 6.858, 11.675], [-0.009, 2.365, 12.068], [-0.013, 4.869, 12.78], [-3.26, 4.848, 12.789], [3.232, 4.848, 12.789], [-0.013, 7.712, 13.704], [1.48, 3.145, 13.805], [-1.505, 3.144, 13.805], [-1.575, 5.914, 14.589], [1.548, 5.913, 14.589], [-0.013, 1.231, 14.661], [3.033, 4.11, 15.571], [-3.06, 4.109, 15.57], [-0.014, 4.178, 15.605], [-0.014, 6.956, 16.48], [-1.576, 2.281, 16.512], [1.55, 2.28, 16.512], [1.516, 5.121, 17.458], [-0.014, 0.473, 17.442], [-1.546, 5.12, 17.458], [3.07, 3.337, 18.371], [-3.101, 3.337, 18.37], [-0.015, 3.318, 18.381], [-0.016, 6.184, 19.291], [3.04, 6.18, 19.289], [-3.072, 6.178, 19.288], [1.524, 4.37, 20.251], [-0.018, 9.026, 20.241], [-1.556, 4.369, 20.253]]}}, {"contact_face": "(100)", "contact_strains_percent": [-1.6, -1.6], "area_angstrom2": 43.0, "formula": "Cd14Te20V43", "electron_barrier_eV": 0.12, "hole_barrier_eV": 1.12, "interface_energy_J_per_m2": 0.7, "rough_electron_barriers_at_the_semiconductors_upper_and_lower_faces_from_the_field_in_its_middle_eV": [0.35, -0.1], "k_mesh": [4, 4, 1], "largest_force_eV_per_angstrom": 0.112, "relaxation_settled": true, "thickest_mixed_layer_angstrom": 0.0, "contact_atoms": 43, "contact_atoms_over_3.6_angstrom_from_the_semiconductors": 26, "structure_from_the_learned_potential": {"lattice_angstrom": [[4.639, 4.639, 0.0], [-4.639, 4.639, 0.0], [-1.624, 1.561, 40.13]], "species": ["V", "V", "V", "V", "V", "V", "V", "V", "V", "V", "V", "V", "V", "V", "V", "Te", "Te", "Te", "Te", "Cd", "Cd", "Te", "Te", "Cd", "Cd", "Te", "Te", "Cd", "Cd", "Te", "Te", "Cd", "Cd", "Te", "Te", "Cd", "Cd", "Te", "Te", "Cd", "Cd", "Te", "Te", "Cd", "Cd", "Te", "Te", "Te", "Te", "V", "V", "V", "V", "V", "V", "V", "V", "V", "V", "V", "V", "V", "V", "V", "V", "V", "V", "V", "V", "V", "V", "V", "V", "V", "V", "V", "V"], "cartesian_positions_angstrom": [[-0.302, 6.82, -17.152], [-4.056, 4.998, -17.131], [2.453, 5.946, -17.099], [1.563, 3.127, -17.1], [-1.232, 4.035, -17.081], [-3.108, 3.117, -15.636], [-2.186, 5.89, -15.676], [3.367, 4.065, -15.649], [0.632, 4.949, -15.563], [-0.308, 2.255, -15.541], [-4.171, 4.929, -14.318], [-0.322, 6.742, -14.206], [-1.309, 4.192, -14.027], [2.325, 5.868, -13.974], [1.888, 3.088, -13.936], [-0.207, 2.213, -12.618], [1.238, 7.897, -12.426], [-1.47, 5.916, -11.988], [2.146, 4.561, -11.577], [4.431, 4.447, -9.929], [0.061, 4.766, -9.703], [0.009, 2.258, -8.351], [0.028, 7.01, -8.038], [-2.181, 2.322, -6.524], [2.237, 2.315, -6.538], [-2.32, 4.639, -4.92], [2.32, 4.639, -4.92], [4.639, 4.639, -3.28], [0.0, 4.639, -3.28], [0.0, 2.32, -1.64], [0.0, 6.959, -1.64], [2.32, 6.959, 0.0], [2.32, 2.32, 0.0], [-2.32, 4.639, 1.64], [2.32, 4.639, 1.64], [4.639, 4.639, 3.28], [0.0, 4.639, 3.28], [0.0, 2.32, 4.92], [0.0, 6.959, 4.92], [2.317, 6.965, 6.574], [2.32, 2.296, 6.524], [2.439, 4.601, 8.174], [-2.408, 4.664, 8.209], [0.046, 4.618, 9.587], [0.008, 0.034, 10.046], [-0.573, 2.54, 11.413], [0.253, 6.746, 11.433], [-2.9, 5.353, 13.576], [2.71, 3.985, 13.577], [-0.091, 4.658, 13.676], [0.789, 7.365, 13.983], [-0.946, 1.953, 13.995], [-1.046, 6.527, 15.273], [0.875, 2.809, 15.273], [1.679, 5.661, 15.362], [-1.852, 3.68, 15.361], [-0.086, 0.023, 15.471], [-0.089, 4.67, 16.831], [2.653, 3.751, 16.89], [-2.827, 5.594, 16.888], [0.816, 7.481, 16.874], [-0.989, 1.861, 16.877], [-1.03, 6.52, 18.396], [-1.926, 3.743, 18.416], [1.756, 5.612, 18.418], [0.862, 2.831, 18.398], [-0.084, 0.039, 18.422], [2.697, 3.749, 19.937], [-2.857, 5.608, 19.94], [0.84, 7.469, 19.937], [-0.083, 4.683, 19.933], [-1.01, 1.904, 19.94], [1.762, 5.621, 21.445], [0.85, 2.828, 21.449], [-0.08, 0.048, 21.451], [-1.004, 6.534, 21.47], [-1.939, 3.769, 21.468]]}, "structure_relaxed_in_r2scan": {"lattice_angstrom": [[4.639, 4.639, 0.0], [-4.639, 4.639, 0.0], [-1.37, 1.678, 40.054]], "species": ["V", "V", "V", "V", "V", "V", "V", "V", "V", "V", "V", "V", "V", "V", "V", "Te", "Te", "Te", "Te", "Cd", "Cd", "Te", "Te", "Cd", "Cd", "Te", "Te", "Cd", "Cd", "Te", "Te", "Cd", "Cd", "Te", "Te", "Cd", "Cd", "Te", "Te", "Cd", "Cd", "Te", "Te", "Cd", "Cd", "Te", "Te", "Te", "Te", "V", "V", "V", "V", "V", "V", "V", "V", "V", "V", "V", "V", "V", "V", "V", "V", "V", "V", "V", "V", "V", "V", "V", "V", "V", "V", "V", "V"], "cartesian_positions_angstrom": [[-0.361, 6.972, -17.138], [-4.099, 5.194, -17.114], [2.394, 6.082, -17.076], [1.515, 3.305, -17.072], [-1.281, 4.161, -17.09], [-3.072, 3.137, -15.681], [-2.168, 5.927, -15.677], [3.389, 4.101, -15.642], [0.63, 4.989, -15.576], [-0.282, 2.265, -15.549], [-4.073, 4.807, -14.362], [-0.291, 6.635, -14.229], [-1.26, 4.022, -14.09], [2.399, 5.737, -14.01], [1.893, 3.083, -13.964], [-0.13, 2.082, -12.634], [1.27, 7.763, -12.446], [-1.483, 5.784, -12.062], [2.191, 4.471, -11.537], [4.514, 4.487, -9.948], [0.056, 4.76, -9.754], [-0.011, 2.277, -8.328], [0.02, 7.004, -8.067], [-2.223, 2.317, -6.536], [2.239, 2.32, -6.557], [-2.32, 4.639, -4.92], [2.32, 4.639, -4.92], [4.639, 4.639, -3.28], [0.0, 4.639, -3.28], [0.0, 2.32, -1.64], [0.0, 6.959, -1.64], [2.32, 6.959, 0.0], [2.32, 2.32, 0.0], [-2.32, 4.639, 1.64], [2.32, 4.639, 1.64], [4.639, 4.639, 3.28], [0.0, 4.639, 3.28], [0.0, 2.32, 4.92], [0.0, 6.959, 4.92], [2.315, 6.938, 6.586], [2.32, 2.291, 6.542], [2.438, 4.585, 8.188], [-2.37, 4.643, 8.2], [0.054, 4.573, 9.65], [0.045, -0.015, 10.029], [-0.57, 2.453, 11.43], [0.242, 6.736, 11.423], [-2.901, 5.188, 13.597], [2.662, 3.861, 13.589], [-0.119, 4.485, 13.757], [0.78, 7.183, 14.036], [-0.94, 1.81, 14.031], [-1.06, 6.391, 15.288], [0.839, 2.656, 15.287], [1.662, 5.514, 15.418], [-1.882, 3.527, 15.414], [-0.104, -0.148, 15.514], [-0.146, 4.578, 16.846], [2.598, 3.634, 16.892], [-2.857, 5.49, 16.886], [0.8, 7.367, 16.93], [-1.033, 1.744, 16.944], [-1.09, 6.555, 18.366], [-1.961, 3.778, 18.413], [1.674, 5.628, 18.411], [0.791, 2.84, 18.393], [-0.139, 0.038, 18.437], [2.656, 3.922, 19.907], [-2.863, 5.773, 19.921], [0.806, 7.654, 19.89], [-0.089, 4.894, 19.888], [-1.009, 2.103, 19.916], [1.845, 5.938, 21.405], [0.972, 3.132, 21.421], [-0.001, 0.338, 21.408], [-0.931, 6.822, 21.444], [-1.829, 4.072, 21.427]]}}, {"contact_face": "(100)", "contact_strains_percent": [3.7, 3.7], "area_angstrom2": 86.1, "formula": "Cd28Te34V83", "electron_barrier_eV": 0.18, "hole_barrier_eV": 1.06, "interface_energy_J_per_m2": 0.71, "depth_of_the_deepest_atom_whose_bonding_differs_from_the_bulks_angstrom": 3.5, "k_mesh": [4, 4, 1], "largest_force_eV_per_angstrom": 0.118, "relaxation_settled": true, "thickest_mixed_layer_angstrom": 0.0, "contact_atoms": 83, "contact_atoms_over_3.6_angstrom_from_the_semiconductors": 51, "structure_from_the_learned_potential": {"lattice_angstrom": [[9.278, 0.0, 0.0], [0.0, 9.278, 0.0], [3.467, -3.455, 36.978]], "species": ["V", "V", "V", "V", "V", "V", "V", "V", "V", "V", "V", "V", "V", "V", "V", "V", "V", "V", "V", "V", "V", "V", "V", "V", "V", "V", "V", "Te", "V", "Te", "Te", "Te", "Te", "Cd", "Cd", "Cd", "Cd", "Te", "Te", "Te", "Te", "Cd", "Cd", "Cd", "Cd", "Te", "Te", "Te", "Te", "Cd", "Cd", "Cd", "Cd", "Te", "Te", "Te", "Te", "Cd", "Cd", "Cd", "Cd", "Te", "Te", "Te", "Te", "Cd", "Cd", "Cd", "Cd", "Te", "Te", "Te", "Te", "Cd", "Cd", "Cd", "Cd", "Te", "Te", "Te", "Te", "Cd", "Cd", "Cd", "Cd", "Te", "Te", "Te", "Te", "V", "Te", "V", "V", "V", "V", "V", "V", "V", "V", "V", "V", "V", "V", "V", "V", "V", "V", "V", "V", "V", "V", "V", "V", "V", "V", "V", "V", "V", "V", "V", "V", "V", "V", "V", "V", "V", "V", "V", "V", "V", "V", "V", "V", "V", "V", "V", "V", "V", "V", "V", "V", "V", "V", "V", "V"], "cartesian_positions_angstrom": [[5.956, 1.639, -15.596], [5.962, 4.75, -15.593], [2.784, 4.759, -15.589], [2.802, 1.65, -15.587], [5.981, 7.837, -15.578], [9.019, 1.646, -15.538], [2.801, 7.845, -15.552], [9.016, 4.759, -15.527], [9.029, 7.838, -15.505], [4.385, 3.206, -14.234], [4.38, 0.121, -14.181], [4.377, 6.297, -14.15], [7.448, 3.208, -14.101], [1.314, 0.115, -14.065], [7.467, 0.115, -14.07], [1.292, 3.211, -14.059], [1.3, 6.304, -14.053], [7.476, 6.305, -14.056], [8.988, 1.653, -12.791], [3.05, 1.811, -12.766], [5.729, 1.598, -12.77], [2.959, 4.661, -12.764], [8.99, 4.809, -12.732], [5.776, 4.768, -12.754], [5.783, 7.874, -12.703], [3.008, 7.876, -12.661], [9.076, 7.823, -12.626], [7.369, 3.202, -11.247], [4.409, 6.346, -11.253], [1.493, 0.267, -11.179], [7.38, 0.121, -11.141], [1.542, 6.196, -11.128], [7.234, 6.287, -11.107], [1.339, 3.219, -10.834], [4.27, 3.44, -10.633], [4.427, 9.145, -10.323], [9.258, 0.11, -8.502], [4.506, 6.808, -8.43], [4.697, 1.97, -8.282], [0.179, 2.785, -8.118], [9.174, 6.778, -7.967], [6.94, 2.348, -6.545], [6.718, 6.956, -6.589], [2.51, 2.323, -6.505], [2.351, 6.951, -6.565], [6.959, 4.639, -4.92], [6.959, 9.278, -4.92], [2.32, 4.639, -4.92], [2.32, 9.278, -4.92], [0.0, 0.0, -3.28], [0.0, 4.639, -3.28], [4.639, 0.0, -3.28], [4.639, 4.639, -3.28], [0.0, 2.32, -1.64], [0.0, 6.959, -1.64], [4.639, 2.32, -1.64], [4.639, 6.959, -1.64], [2.32, 6.959, 0.0], [2.32, 2.32, 0.0], [6.959, 6.959, 0.0], [6.959, 2.32, 0.0], [2.32, 9.278, 1.64], [2.32, 4.639, 1.64], [6.959, 9.278, 1.64], [6.959, 4.639, 1.64], [4.639, 4.639, 3.28], [4.639, 0.0, 3.28], [9.278, 4.639, 3.28], [9.278, 0.0, 3.28], [4.639, 6.959, 4.92], [4.639, 2.32, 4.92], [9.278, 6.959, 4.92], [9.278, 2.32, 4.92], [6.99, 2.284, 6.546], [6.965, 7.14, 6.506], [2.319, 2.068, 6.594], [2.316, 6.984, 6.561], [2.126, 4.531, 7.961], [7.412, 4.81, 8.118], [6.605, 9.325, 8.282], [2.165, 9.135, 8.43], [4.736, 4.594, 8.49], [4.501, 9.05, 10.324], [8.069, 8.901, 10.637], [7.844, 5.97, 10.837], [1.636, 2.577, 11.108], [1.542, 6.167, 11.132], [4.748, 2.728, 11.14], [4.887, 6.115, 11.173], [1.693, 9.035, 11.256], [7.829, 2.722, 11.248], [3.168, 4.418, 12.622], [3.222, 7.629, 12.668], [3.225, 1.127, 12.704], [0.156, 4.339, 12.732], [0.111, 1.127, 12.761], [6.422, 7.683, 12.762], [6.226, 1.077, 12.768], [0.007, 7.589, 12.77], [6.274, 4.339, 12.787], [1.662, 2.821, 14.061], [1.658, 5.925, 14.055], [7.844, 5.915, 14.058], [4.746, 5.94, 14.064], [4.746, 2.812, 14.073], [7.84, 2.796, 14.105], [1.655, 8.999, 14.155], [4.757, 9.001, 14.185], [7.842, 9.009, 14.233], [3.202, 4.373, 15.506], [0.126, 4.361, 15.529], [6.289, 4.365, 15.537], [3.208, 7.422, 15.556], [3.203, 1.326, 15.58], [6.295, 7.425, 15.588], [6.283, 1.303, 15.597], [0.115, 1.308, 15.595], [0.121, 7.408, 15.59], [1.668, 2.834, 17.039], [1.669, 9.006, 17.05], [1.674, 5.903, 17.028], [7.845, 2.829, 17.046], [7.844, 9.002, 17.08], [7.846, 5.902, 17.03], [4.748, 2.836, 17.044], [4.747, 9.008, 17.072], [4.747, 5.907, 17.033], [0.122, 4.372, 18.473], [0.12, 1.282, 18.491], [0.121, 7.458, 18.481], [6.302, 4.375, 18.476], [6.295, 1.284, 18.5], [6.298, 7.461, 18.49], [3.211, 4.374, 18.49], [3.209, 1.284, 18.508], [3.212, 7.465, 18.504], [7.852, 5.917, 19.908], [7.849, 2.841, 19.932], [7.846, 9.016, 19.901], [4.75, 5.917, 19.946], [4.746, 2.845, 19.953], [4.745, 9.017, 19.949], [1.678, 5.918, 19.935], [1.677, 2.839, 19.944], [1.672, 9.016, 19.935]]}, "structure_relaxed_in_r2scan": {"lattice_angstrom": [[9.278, 0.0, 0.0], [0.0, 9.278, 0.0], [3.456, -3.462, 36.894]], "species": ["V", "V", "V", "V", "V", "V", "V", "V", "V", "V", "V", "V", "V", "V", "V", "V", "V", "V", "V", "V", "V", "V", "V", "V", "V", "V", "V", "Te", "V", "Te", "Te", "Te", "Te", "Cd", "Cd", "Cd", "Cd", "Te", "Te", "Te", "Te", "Cd", "Cd", "Cd", "Cd", "Te", "Te", "Te", "Te", "Cd", "Cd", "Cd", "Cd", "Te", "Te", "Te", "Te", "Cd", "Cd", "Cd", "Cd", "Te", "Te", "Te", "Te", "Cd", "Cd", "Cd", "Cd", "Te", "Te", "Te", "Te", "Cd", "Cd", "Cd", "Cd", "Te", "Te", "Te", "Te", "Cd", "Cd", "Cd", "Cd", "Te", "Te", "Te", "Te", "V", "Te", "V", "V", "V", "V", "V", "V", "V", "V", "V", "V", "V", "V", "V", "V", "V", "V", "V", "V", "V", "V", "V", "V", "V", "V", "V", "V", "V", "V", "V", "V", "V", "V", "V", "V", "V", "V", "V", "V", "V", "V", "V", "V", "V", "V", "V", "V", "V", "V", "V", "V", "V", "V", "V", "V"], "cartesian_positions_angstrom": [[5.977, 1.648, -15.585], [5.974, 4.758, -15.583], [2.78, 4.751, -15.558], [2.803, 1.645, -15.561], [5.981, 7.854, -15.566], [9.042, 1.655, -15.554], [2.79, 7.852, -15.527], [9.026, 4.764, -15.518], [9.039, 7.84, -15.517], [4.38, 3.218, -14.219], [4.375, 0.134, -14.177], [4.37, 6.308, -14.183], [7.454, 3.218, -14.129], [1.328, 0.12, -14.078], [7.482, 0.111, -14.095], [1.31, 3.218, -14.101], [1.298, 6.302, -14.062], [7.484, 6.32, -14.07], [8.994, 1.651, -12.883], [3.055, 1.779, -12.777], [5.764, 1.654, -12.862], [3.007, 4.654, -12.736], [8.981, 4.806, -12.796], [5.74, 4.795, -12.767], [5.756, 7.896, -12.714], [2.999, 7.852, -12.659], [9.058, 7.84, -12.668], [7.386, 3.222, -11.274], [4.402, 6.354, -11.24], [1.468, 0.263, -11.191], [7.369, 0.144, -11.184], [1.52, 6.182, -11.14], [7.214, 6.314, -11.132], [1.337, 3.209, -10.912], [4.27, 3.464, -10.589], [4.416, 9.153, -10.371], [9.26, 0.094, -8.49], [4.501, 6.736, -8.425], [4.702, 1.939, -8.255], [0.165, 2.777, -8.126], [9.167, 6.756, -7.944], [6.953, 2.35, -6.562], [6.709, 6.96, -6.594], [2.483, 2.323, -6.528], [2.345, 6.957, -6.575], [6.959, 4.639, -4.92], [6.959, 9.278, -4.92], [2.32, 4.639, -4.92], [2.32, 9.278, -4.92], [0.0, 0.0, -3.28], [0.0, 4.639, -3.28], [4.639, 0.0, -3.28], [4.639, 4.639, -3.28], [0.0, 2.32, -1.64], [0.0, 6.959, -1.64], [4.639, 2.32, -1.64], [4.639, 6.959, -1.64], [2.32, 6.959, 0.0], [2.32, 2.32, 0.0], [6.959, 6.959, 0.0], [6.959, 2.32, 0.0], [2.32, 9.278, 1.64], [2.32, 4.639, 1.64], [6.959, 9.278, 1.64], [6.959, 4.639, 1.64], [4.639, 4.639, 3.28], [4.639, 0.0, 3.28], [9.278, 4.639, 3.28], [9.278, 0.0, 3.28], [4.639, 6.959, 4.92], [4.639, 2.32, 4.92], [9.278, 6.959, 4.92], [9.278, 2.32, 4.92], [6.989, 2.304, 6.567], [6.963, 7.116, 6.533], [2.32, 2.063, 6.598], [2.318, 6.977, 6.578], [2.11, 4.521, 7.951], [7.407, 4.797, 8.136], [6.578, 9.332, 8.264], [2.095, 9.132, 8.435], [4.726, 4.608, 8.498], [4.502, 9.04, 10.373], [8.085, 8.897, 10.614], [7.833, 5.964, 10.933], [1.661, 2.559, 11.152], [1.53, 6.145, 11.157], [4.769, 2.714, 11.202], [4.889, 6.091, 11.207], [1.703, 9.026, 11.258], [7.848, 2.735, 11.294], [3.19, 4.404, 12.687], [3.203, 7.625, 12.677], [3.246, 1.099, 12.732], [0.154, 4.329, 12.817], [0.143, 1.088, 12.788], [6.397, 7.687, 12.794], [6.279, 1.112, 12.882], [0.004, 7.627, 12.758], [6.276, 4.341, 12.903], [1.676, 2.828, 14.091], [1.656, 5.919, 14.081], [7.852, 5.934, 14.122], [4.752, 5.951, 14.098], [4.746, 2.825, 14.116], [7.854, 2.8, 14.151], [1.661, 8.991, 14.203], [4.766, 8.997, 14.2], [7.848, 9.003, 14.239], [3.202, 4.38, 15.539], [0.127, 4.367, 15.54], [6.297, 4.385, 15.576], [3.212, 7.408, 15.55], [3.216, 1.322, 15.588], [6.285, 7.422, 15.583], [6.29, 1.32, 15.609], [0.12, 1.317, 15.604], [0.111, 7.4, 15.579], [1.677, 2.838, 17.017], [1.677, 9.003, 17.009], [1.673, 5.898, 17.0], [7.849, 2.837, 17.04], [7.842, 9.006, 17.093], [7.847, 5.906, 17.031], [4.738, 2.836, 17.029], [4.744, 9.007, 17.06], [4.746, 5.91, 17.01], [0.131, 4.364, 18.45], [0.126, 1.288, 18.46], [0.131, 7.455, 18.447], [6.297, 4.366, 18.444], [6.293, 1.293, 18.474], [6.291, 7.453, 18.461], [3.206, 4.368, 18.461], [3.202, 1.293, 18.471], [3.203, 7.459, 18.477], [7.846, 5.91, 19.862], [7.843, 2.844, 19.912], [7.845, 9.009, 19.829], [4.749, 5.913, 19.911], [4.737, 2.841, 19.92], [4.744, 9.015, 19.889], [1.674, 5.904, 19.892], [1.678, 2.843, 19.903], [1.676, 9.016, 19.88]]}}, {"contact_face": "(110)", "contact_strains_percent": [3.3, -5.3], "area_angstrom2": 86.1, "formula": "Cd28Te35V97", "electron_barrier_eV": 0.35, "hole_barrier_eV": 0.89, "interface_energy_J_per_m2": 0.88, "rough_electron_barriers_at_the_semiconductors_upper_and_lower_faces_from_the_field_in_its_middle_eV": [0.65, 0.06], "k_mesh": [4, 2, 1], "largest_force_eV_per_angstrom": 0.08, "relaxation_settled": true, "thickest_mixed_layer_angstrom": 0.0, "contact_atoms": 97, "contact_atoms_over_3.6_angstrom_from_the_semiconductors": 66, "structure_from_the_learned_potential": {"lattice_angstrom": [[4.639, 4.639, 0.0], [-9.278, 9.278, 0.0], [-4.666, 1.892, 40.074]], "species": ["V", "V", "V", "V", "V", "V", "V", "V", "V", "V", "V", "V", "V", "V", "V", "V", "V", "V", "V", "V", "V", "V", "V", "V", "V", "V", "V", "V", "Te", "Te", "Te", "Te", "Te", "Te", "Cd", "Cd", "Cd", "Cd", "Te", "Te", "Te", "Te", "Cd", "Cd", "Cd", "Cd", "Te", "Te", "Te", "Te", "Cd", "Cd", "Cd", "Cd", "Te", "Te", "Te", "Te", "Cd", "Cd", "Cd", "Cd", "Te", "Te", "Te", "Te", "Cd", "Cd", "Cd", "Cd", "Te", "Te", "Te", "Te", "Cd", "Cd", "Cd", "Cd", "Te", "Te", "Te", "Te", "Cd", "Cd", "Cd", "Cd", "Te", "Te", "Te", "Te", "Te", "V", "V", "V", "V", "V", "V", "V", "V", "V", "V", "V", "V", "V", "V", "V", "V", "V", "V", "V", "V", "V", "V", "V", "V", "V", "V", "V", "V", "V", "V", "V", "V", "V", "V", "V", "V", "V", "V", "V", "V", "V", "V", "V", "V", "V", "V", "V", "V", "V", "V", "V", "V", "V", "V", "V", "V", "V", "V", "V", "V", "V", "V", "V", "V", "V", "V", "V", "V", "V"], "cartesian_positions_angstrom": [[-2.322, 6.946, -16.175], [-4.651, 5.944, -16.073], [0.01, 7.949, -16.064], [-2.309, 4.267, -15.992], [-2.333, 9.626, -16.007], [-4.678, 8.619, -15.945], [0.037, 5.274, -15.926], [-6.988, 7.6, -15.877], [2.348, 6.288, -15.86], [4.64, 4.623, -15.755], [0.017, 2.651, -15.794], [-4.657, 11.238, -15.806], [-6.977, 10.249, -15.752], [2.338, 3.637, -15.742], [-3.361, 7.752, -14.138], [-1.287, 6.141, -14.125], [-3.557, 5.166, -13.922], [1.166, 7.116, -13.871], [-5.803, 6.78, -13.882], [-1.092, 8.728, -13.927], [-8.139, 8.34, -13.694], [3.493, 5.544, -13.676], [1.137, 1.865, -13.637], [-5.784, 12.028, -13.624], [-1.181, 3.541, -13.674], [-3.459, 10.351, -13.68], [-5.782, 9.361, -13.599], [1.141, 4.537, -13.584], [-4.373, 7.909, -11.795], [-0.265, 6.009, -11.784], [-2.949, 3.925, -11.623], [-1.682, 9.981, -11.628], [-7.43, 9.667, -11.46], [2.785, 4.231, -11.436], [-0.074, 2.803, -11.181], [-4.546, 11.114, -11.182], [4.628, 4.642, -8.97], [0.002, 9.283, -8.997], [-0.057, 2.629, -8.284], [-4.564, 11.294, -8.288], [-0.037, 6.7, -8.174], [-4.585, 7.223, -8.173], [-2.175, 11.568, -6.528], [2.332, 2.316, -6.592], [-2.445, 2.35, -6.527], [-2.309, 6.958, -6.52], [-6.959, 9.278, -4.92], [2.32, 4.639, -4.92], [-2.32, 4.639, -4.92], [-2.32, 9.278, -4.92], [0.0, 9.278, -3.28], [-4.639, 9.278, -3.28], [4.639, 4.639, -3.28], [0.0, 4.639, -3.28], [-4.639, 6.959, -1.64], [-4.639, 11.598, -1.64], [0.0, 2.32, -1.64], [0.0, 6.959, -1.64], [-2.32, 2.32, 0.0], [-2.32, 6.959, 0.0], [-2.32, 11.598, 0.0], [2.32, 2.32, 0.0], [-2.32, 4.639, 1.64], [-2.32, 9.278, 1.64], [-6.959, 9.278, 1.64], [2.32, 4.639, 1.64], [4.639, 4.639, 3.28], [0.0, 4.639, 3.28], [0.0, 9.278, 3.28], [-4.639, 9.278, 3.28], [0.0, 2.32, 4.92], [0.0, 6.959, 4.92], [-4.639, 6.959, 4.92], [-4.639, 11.598, 4.92], [-2.362, 11.627, 6.561], [2.333, 2.285, 6.642], [2.384, 6.828, 6.59], [-2.326, 7.083, 6.521], [1.822, 4.593, 8.128], [-6.455, 9.239, 8.109], [-2.644, 9.33, 8.213], [-1.976, 4.669, 8.21], [-0.011, 9.234, 8.361], [-6.689, 9.16, 10.822], [1.938, 4.468, 10.857], [-2.511, 4.846, 11.008], [0.147, 6.944, 11.178], [-4.792, 11.874, 11.156], [-3.921, 7.682, 11.213], [0.106, 1.818, 11.176], [-1.207, 9.97, 13.317], [3.432, 4.071, 13.248], [-8.106, 9.639, 13.26], [-5.761, 8.053, 13.297], [-1.287, 7.28, 13.393], [1.168, 5.693, 13.372], [-5.829, 10.654, 13.332], [1.162, 3.09, 13.364], [-3.528, 3.664, 13.432], [-3.416, 11.654, 13.4], [-1.261, 2.096, 13.417], [-3.388, 6.278, 13.449], [-3.648, 9.016, 13.486], [-1.15, 4.679, 13.486], [-4.666, 12.504, 15.4], [-0.0, 1.226, 15.425], [2.302, 2.218, 15.43], [-6.983, 8.842, 15.452], [2.316, 4.872, 15.48], [-0.025, 6.505, 15.554], [-0.021, 3.875, 15.522], [-2.343, 5.505, 15.587], [-4.654, 7.176, 15.56], [-2.35, 2.862, 15.554], [-2.364, 8.139, 15.591], [-4.666, 9.838, 15.524], [0.0, 9.121, 15.637], [-2.38, 10.848, 15.614], [-5.831, 10.666, 17.604], [-8.143, 9.681, 17.605], [3.459, 4.046, 17.614], [1.144, 3.051, 17.641], [-1.17, 2.041, 17.681], [1.145, 5.681, 17.72], [-1.172, 4.688, 17.739], [-3.482, 3.673, 17.765], [-1.177, 7.322, 17.742], [-3.506, 6.336, 17.733], [-1.179, 9.98, 17.7], [-3.493, 8.986, 17.692], [-5.821, 8.006, 17.654], [-3.523, 11.675, 17.654], [2.289, 2.225, 19.768], [-0.029, 1.23, 19.8], [2.293, 4.869, 19.844], [-0.024, 3.87, 19.878], [-2.345, 2.868, 19.908], [-0.02, 6.505, 19.927], [-2.335, 5.508, 19.923], [-0.016, 9.148, 19.909], [-2.332, 8.151, 19.884], [-4.647, 7.166, 19.847], [-2.329, 10.812, 19.807], [-4.656, 9.828, 19.776], [-6.981, 8.842, 19.763], [-4.666, 12.49, 19.752], [1.113, 3.05, 21.985], [-1.203, 2.057, 22.045], [1.123, 5.687, 22.092], [-1.192, 4.692, 22.111], [-3.494, 3.691, 22.117], [-1.171, 7.335, 22.108], [-3.483, 6.331, 22.07], [-1.16, 9.981, 22.015], [-3.484, 8.996, 21.973], [-5.8, 7.99, 21.903], [-3.498, 11.643, 21.88], [-5.831, 10.672, 21.873], [-8.166, 9.688, 21.885], [3.436, 4.039, 21.947]]}, "structure_relaxed_in_r2scan": {"lattice_angstrom": [[4.639, 4.639, 0.0], [-9.278, 9.278, 0.0], [-4.669, 1.894, 40.0]], "species": ["V", "V", "V", "V", "V", "V", "V", "V", "V", "V", "V", "V", "V", "V", "V", "V", "V", "V", "V", "V", "V", "V", "V", "V", "V", "V", "V", "V", "Te", "Te", "Te", "Te", "Te", "Te", "Cd", "Cd", "Cd", "Cd", "Te", "Te", "Te", "Te", "Cd", "Cd", "Cd", "Cd", "Te", "Te", "Te", "Te", "Cd", "Cd", "Cd", "Cd", "Te", "Te", "Te", "Te", "Cd", "Cd", "Cd", "Cd", "Te", "Te", "Te", "Te", "Cd", "Cd", "Cd", "Cd", "Te", "Te", "Te", "Te", "Cd", "Cd", "Cd", "Cd", "Te", "Te", "Te", "Te", "Cd", "Cd", "Cd", "Cd", "Te", "Te", "Te", "Te", "Te", "V", "V", "V", "V", "V", "V", "V", "V", "V", "V", "V", "V", "V", "V", "V", "V", "V", "V", "V", "V", "V", "V", "V", "V", "V", "V", "V", "V", "V", "V", "V", "V", "V", "V", "V", "V", "V", "V", "V", "V", "V", "V", "V", "V", "V", "V", "V", "V", "V", "V", "V", "V", "V", "V", "V", "V", "V", "V", "V", "V", "V", "V", "V", "V", "V", "V", "V", "V", "V"], "cartesian_positions_angstrom": [[-2.318, 6.957, -16.279], [-4.681, 5.958, -16.051], [0.034, 7.954, -16.027], [-2.318, 4.268, -15.987], [-2.325, 9.643, -16.029], [-4.689, 8.631, -15.979], [0.046, 5.28, -15.932], [-7.011, 7.61, -15.873], [2.37, 6.292, -15.828], [4.64, 4.63, -15.724], [0.039, 2.662, -15.775], [-4.679, 11.242, -15.799], [-6.981, 10.258, -15.75], [2.34, 3.642, -15.73], [-3.317, 7.775, -14.281], [-1.329, 6.136, -14.25], [-3.56, 5.157, -13.852], [1.19, 7.109, -13.836], [-5.831, 6.808, -13.877], [-1.082, 8.751, -13.881], [-8.151, 8.312, -13.675], [3.506, 5.582, -13.652], [1.115, 1.896, -13.634], [-5.762, 12.001, -13.626], [-1.194, 3.559, -13.654], [-3.446, 10.348, -13.682], [-5.79, 9.382, -13.678], [1.15, 4.523, -13.643], [-4.297, 8.008, -11.93], [-0.339, 5.908, -11.901], [-3.001, 3.882, -11.584], [-1.616, 10.025, -11.619], [-7.398, 9.657, -11.475], [2.765, 4.239, -11.449], [-0.14, 2.71, -11.199], [-4.466, 11.206, -11.209], [4.64, 4.638, -8.933], [0.004, 9.279, -8.981], [-0.062, 2.628, -8.262], [-4.563, 11.285, -8.267], [-0.052, 6.689, -8.187], [-4.583, 7.233, -8.196], [-2.169, 11.574, -6.539], [2.328, 2.319, -6.594], [-2.462, 2.344, -6.538], [-2.321, 6.959, -6.531], [-6.959, 9.278, -4.92], [2.32, 4.639, -4.92], [-2.32, 4.639, -4.92], [-2.32, 9.278, -4.92], [0.0, 9.278, -3.28], [-4.639, 9.278, -3.28], [4.639, 4.639, -3.28], [0.0, 4.639, -3.28], [-4.639, 6.959, -1.64], [-4.639, 11.598, -1.64], [0.0, 2.32, -1.64], [0.0, 6.959, -1.64], [-2.32, 2.32, 0.0], [-2.32, 6.959, 0.0], [-2.32, 11.598, 0.0], [2.32, 2.32, 0.0], [-2.32, 4.639, 1.64], [-2.32, 9.278, 1.64], [-6.959, 9.278, 1.64], [2.32, 4.639, 1.64], [4.639, 4.639, 3.28], [0.0, 4.639, 3.28], [0.0, 9.278, 3.28], [-4.639, 9.278, 3.28], [0.0, 2.32, 4.92], [0.0, 6.959, 4.92], [-4.639, 6.959, 4.92], [-4.639, 11.598, 4.92], [-2.374, 11.623, 6.575], [2.335, 2.269, 6.668], [2.385, 6.858, 6.606], [-2.324, 7.12, 6.531], [1.824, 4.602, 8.121], [-6.421, 9.215, 8.128], [-2.64, 9.342, 8.242], [-1.969, 4.675, 8.228], [-0.006, 9.307, 8.318], [-6.693, 9.106, 10.86], [2.019, 4.466, 10.86], [-2.52, 4.685, 11.038], [0.056, 6.818, 11.245], [-4.753, 11.855, 11.155], [-3.788, 7.665, 11.326], [0.16, 1.848, 11.207], [-1.21, 9.966, 13.295], [3.486, 4.099, 13.262], [-8.102, 9.611, 13.325], [-5.75, 8.05, 13.336], [-1.38, 7.27, 13.449], [1.222, 5.69, 13.397], [-5.825, 10.646, 13.304], [1.266, 3.099, 13.404], [-3.518, 3.608, 13.461], [-3.408, 11.692, 13.444], [-1.283, 2.155, 13.394], [-3.367, 6.186, 13.516], [-3.697, 9.072, 13.547], [-1.14, 4.733, 13.458], [-4.637, 12.519, 15.432], [-0.016, 1.255, 15.451], [2.299, 2.24, 15.446], [-7.002, 8.855, 15.47], [2.337, 4.892, 15.504], [-0.039, 6.509, 15.604], [0.004, 3.888, 15.524], [-2.324, 5.478, 15.625], [-4.655, 7.158, 15.592], [-2.36, 2.871, 15.571], [-2.41, 8.132, 15.616], [-4.699, 9.848, 15.535], [-0.035, 9.103, 15.67], [-2.368, 10.835, 15.63], [-5.848, 10.683, 17.553], [-8.159, 9.7, 17.591], [3.454, 4.067, 17.57], [1.134, 3.066, 17.624], [-1.187, 2.053, 17.652], [1.141, 5.689, 17.718], [-1.185, 4.695, 17.749], [-3.499, 3.666, 17.782], [-1.194, 7.333, 17.76], [-3.512, 6.325, 17.746], [-1.193, 9.981, 17.715], [-3.511, 8.99, 17.679], [-5.831, 8.007, 17.621], [-3.528, 11.679, 17.641], [2.288, 2.243, 19.7], [-0.027, 1.245, 19.753], [2.277, 4.883, 19.816], [-0.047, 3.874, 19.859], [-2.363, 2.879, 19.904], [-0.037, 6.51, 19.931], [-2.345, 5.519, 19.941], [-0.019, 9.16, 19.913], [-2.34, 8.16, 19.89], [-4.661, 7.176, 19.824], [-2.349, 10.808, 19.783], [-4.665, 9.832, 19.734], [-6.979, 8.852, 19.701], [-4.67, 12.492, 19.695], [1.103, 3.079, 21.912], [-1.215, 2.061, 21.985], [1.104, 5.692, 22.076], [-1.2, 4.701, 22.09], [-3.497, 3.702, 22.106], [-1.168, 7.352, 22.102], [-3.488, 6.346, 22.05], [-1.164, 9.974, 21.972], [-3.469, 9.006, 21.949], [-5.8, 7.998, 21.828], [-3.512, 11.643, 21.83], [-5.822, 10.694, 21.797], [-8.176, 9.702, 21.795], [3.415, 4.05, 21.878]]}}], "notes_on_the_results": {"notes": ["in cells 1, 2, 3 and 4 the two interfaces together are rich in the semiconductor's anions, as the search could choose among a face's endings and add atoms; a real contact with fewer to draw on could have another barrier", "at electron barriers under 0.12 eV the Fermi level is inside r²SCAN's own conduction band, whose electrons may hold the barrier up", "the search could add or remove atoms at the chemical potentials given, as if from a reservoir, and the interface energy includes what that gained; had the two crystals been their only source, with pure elements left over, the same cells would give 1.16 J/m², or less if those elements reacted in turn", "the calculated gap is 0.2 to 0.4 eV narrower than the measured one"]}, "run_times": ["structure search with the learned potential PET-MAD, 4 runs (70 to 160 atoms): 857 to 1,168 s each on 16 vCPUs (AMD EPYC).", "r²SCAN relaxation in our DFT code, 4 runs (70 to 160 atoms): 77 to 438 s each on 16 vCPUs (AMD EPYC, Intel Xeon).", "r²SCAN single point in our DFT code (70 atoms): 268 s on 16 vCPUs (AMD EPYC).", "r²SCAN single point in our DFT code (77 atoms): 78 s on 16 vCPUs (AMD EPYC).", "r²SCAN single point in our DFT code, 2 runs (145 to 160 atoms): 107 to 298 s each on 60 vCPUs (AMD EPYC)."]}